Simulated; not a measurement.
{"material": "amorphous SiO₂/largely crystalline HfO₂ with an oxide layer of 50% Be and 50% Ti", "family": "dipole layers between amorphous silica and largely crystalline hafnia", "design": {"dopant": "Ti", "codopant": "Be", "share": 50}, "added_cations_1e14_per_cm2": {"Be": 3.63, "Ti": 3.63}, "method": "Learned potentials made this structure. NEP89 quenched the two films, and PET-MAD relaxed them, and then, with every mass set to 25 u, melted the middle of the stack at 5000 K, held it at 3200 K for 4.5 ps, cooled it to 1400 K in 9 ps and then to 100 K, and relaxed it. r²SCAN at 500 eV (PAW, Γ point, dipole correction) then relaxed it for up to 12 steps, towards 0.12 eV/Å. Atoms tagged 0 stayed where the potentials put them, and those tagged 2 moved as one body. The undoped stacks' and crystalline oxides' values were calculated beforehand in the DFT code, with the same PAW files. A threshold shift is the vacuum step of a blank, which is the same stack with a layer of HfO₂, less this stack's.", "check_against_measurements": "This method missed its check: for six elements, differences between mean shifts were 0.32 V off, where 0.25 was allowed and predicting no change gives 0.44. That supports a large change's direction, and not its size. The other quantities are unchecked. No measured shift was compared for Be. Measured with Ti alone, in other stacks: about +0.25 V for 1 nm of its oxide (Maeng et al., Applied Physics Letters 96, 082905, 2010).", "limits": "There is no silicon channel, gate metal or fixed charge, and the layer was put at the interface by hand. The potentials have no explicit long-range electrostatics. PET-MAD's energies favour large dipoles more than r²SCAN's do, so it probably exaggerates differences between layers. The slab's free faces can set its gap. The melt's height is fixed by an assumed volume for each oxide, which the added thickness mostly repeats.", "note": "This is one small glass. Its step scatters from glass to glass by 0.6 to 1.2 V, depending on the layer, so only the mean of many is a prediction. A state's shares are as the DFT code divides it among the atoms, and another division would give other shares.", "zero_of_the_shifts": "The blank only adds HfO₂ to HfO₂, which should shift nothing, yet its vacuum step lies 0.26 ± 0.05 V from that of the stack with no layer, for an unknown cause. So the zero of these shifts is unsure by about that much, and those from the blank were mostly more negative than the measured ones.", "threshold_shift_of_all_cells_V": {"mean": 0.081, "standard_error": 0.068, "cells": 128, "mean_from_the_stack_with_no_layer": 0.345}, "r2SCAN": {"vacuum_step_hafnia_less_silica_eV": -0.827, "slab_gap_eV": 3.126, "highest_filled_state_shares": {"Si": 0.0, "O": 0.95, "Hf": 0.04, "Ti": 0.0, "Be": 0.01}, "lowest_empty_state_shares": {"Si": 0.0, "O": 0.18, "Hf": 0.03, "Ti": 0.79, "Be": 0.0}, "threshold_shift_V": -0.414, "largest_force_left_eV_per_angstrom": 0.099, "dopants": {"Be": {"effective_coordination_number": 3.48, "oxygen_bond_angstrom": 1.584, "share_of_its_oxygens_on_Si": 0.4, "share_of_its_oxygens_on_Hf": 0.6}, "Ti": {"effective_coordination_number": 4.65, "oxygen_bond_angstrom": 1.9, "share_of_its_oxygens_on_Si": 0.24, "share_of_its_oxygens_on_Hf": 0.65}}, "Si_O_Si_bridges": 43, "oxygens_on_one_Si": 10, "O_O_bonds": 0}, "structure_from_the_learned_potentials": {"cell_angstrom": [10.5, 10.5, 28.0], "elements": "Si Si O O O O Si Si O Si Si Si O O Si O O O O O Si Si Si O Si Si O O Si Si O Si O O O O O Si Si O O O O O O O O O O O Si O Si O O O Si O O O Si O O O O O O O O Si Si O O O O O Hf Hf Hf O O O Hf O O O O O Hf O Hf O Hf O O O O Hf O O Hf O Hf Hf Hf O O Hf Hf O Hf O O O O O Hf O O O O O Hf Hf Hf O Hf O Hf O O O O O O Hf O O O O O Hf O Hf Ti O O O O O O Be Be O Ti O O O Be Ti O O Ti Be", "tags": "11101110100010000010101010011111000100001110011001001010010111100110010111211111121212222121212112221222111211222212111221212112221111222222112111111111111111111111", "positions_angstrom": [[1.325, 0.484, 11.905], [8.145, 1.008, 9.14], [1.75, 5.689, 9.378], [2.651, 1.291, 7.112], [1.269, 3.25, 10.165], [8.409, 8.951, 12.089], [4.329, 8.267, 12.326], [8.625, 1.405, 6.003], [7.733, 6.499, 12.216], [2.862, 2.906, 7.043], [1.826, 6.92, 8.396], [10.411, 3.842, 5.953], [3.899, 6.689, 12.615], [6.499, 3.457, 7.276], [7.624, 4.631, 7.32], [4.256, 3.054, 6.122], [7.015, 5.874, 6.497], [8.949, 10.359, 5.58], [5.87, 8.316, 11.935], [7.37, 8.236, 5.455], [9.174, 10.362, 11.976], [3.783, 0.12, 7.15], [2.411, 4.278, 9.722], [3.461, 9.398, 6.119], [7.359, 7.913, 11.544], [7.291, 8.768, 8.661], [8.755, 1.414, 7.646], [7.534, 1.986, 15.365], [7.662, 0.549, 14.642], [7.876, 3.895, 10.153], [8.43, 0.693, 13.188], [2.683, 5.606, 12.184], [2.096, 7.242, 5.25], [6.136, 8.044, 7.771], [7.091, 1.838, 5.517], [9.727, 7.403, 14.1], [9.135, 4.276, 6.866], [0.604, 6.722, 5.737], [6.324, 7.329, 6.307], [3.176, 3.6, 8.502], [2.521, 0.888, 12.914], [0.217, 9.863, 12.319], [7.518, 2.391, 9.69], [7.843, 4.937, 8.884], [9.776, 2.42, 5.371], [7.492, 7.852, 9.948], [1.689, 8.337, 9.187], [1.421, 3.504, 6.536], [3.222, 7.095, 7.573], [9.368, 3.901, 10.846], [3.409, 7.758, 6.094], [8.639, 8.682, 7.702], [7.152, 5.041, 12.749], [4.869, 7.239, 5.586], [3.506, 8.753, 11.039], [10.0, 7.893, 5.472], [8.78, 8.806, 6.053], [1.934, 0.179, 10.43], [7.026, 10.352, 8.909], [6.847, 4.263, 11.348], [0.22, 3.19, 11.382], [2.961, 4.728, 13.526], [0.179, 1.649, 11.782], [5.224, 0.85, 6.926], [3.758, 9.966, 8.611], [0.69, 3.884, 12.747], [3.315, 4.702, 10.989], [0.204, 5.249, 5.116], [0.657, 6.54, 7.354], [2.74, 9.438, 9.777], [5.748, 2.313, 6.404], [8.996, 0.388, 10.405], [8.968, 6.174, 19.297], [6.13, 2.558, 19.225], [7.951, 2.58, 22.878], [6.146, 0.728, 17.296], [4.228, 3.856, 18.836], [10.312, 4.424, 18.719], [2.14, 9.624, 17.098], [8.538, 10.004, 15.64], [4.645, 2.652, 14.48], [2.702, 6.085, 22.872], [10.179, 7.693, 18.791], [10.393, 2.583, 22.821], [1.113, 9.569, 19.052], [7.953, 6.079, 22.873], [2.695, 9.584, 22.876], [10.347, 7.836, 20.864], [9.098, 7.832, 22.451], [4.135, 8.952, 13.75], [6.511, 9.58, 21.351], [0.622, 2.621, 19.322], [9.099, 0.829, 22.453], [2.756, 4.539, 17.708], [7.624, 4.327, 21.061], [3.381, 8.175, 16.157], [0.967, 9.682, 15.423], [3.845, 0.832, 22.451], [5.097, 0.83, 20.866], [7.626, 0.828, 21.065], [10.385, 0.797, 18.772], [5.098, 7.83, 20.864], [3.845, 7.833, 22.448], [3.848, 4.332, 22.452], [7.835, 5.89, 17.642], [9.136, 9.522, 18.945], [5.911, 8.475, 16.939], [1.262, 6.085, 21.345], [2.675, 6.371, 16.968], [3.454, 2.143, 19.008], [6.511, 6.079, 21.35], [7.625, 7.832, 21.063], [5.097, 4.331, 20.868], [10.349, 0.832, 20.865], [0.746, 5.124, 14.849], [10.394, 6.084, 22.818], [10.138, 5.722, 13.251], [3.736, 6.854, 18.502], [5.105, 3.33, 17.083], [2.375, 7.836, 21.057], [2.376, 0.835, 21.059], [6.314, 9.548, 19.268], [6.51, 2.578, 21.351], [7.622, 9.774, 17.633], [1.259, 9.585, 21.346], [9.814, 5.693, 16.969], [4.87, 0.75, 18.829], [10.389, 9.585, 22.82], [1.262, 2.584, 21.348], [2.7, 2.584, 22.877], [7.012, 4.617, 16.21], [6.292, 6.42, 18.924], [8.342, 3.954, 18.319], [0.182, 3.41, 16.87], [5.136, 9.58, 22.818], [9.098, 4.329, 22.448], [5.142, 2.58, 22.825], [5.144, 6.084, 22.824], [7.947, 9.581, 22.884], [2.376, 4.334, 21.061], [1.038, 6.083, 19.194], [7.207, 2.591, 17.313], [10.348, 4.33, 20.862], [9.98, 8.51, 15.617], [4.802, 9.325, 15.44], [6.236, 10.23, 14.629], [1.914, 2.642, 15.057], [1.258, 6.317, 12.096], [0.968, 7.774, 17.097], [8.616, 1.196, 17.88], [5.8, 5.091, 13.656], [1.153, 2.332, 16.446], [4.262, 5.637, 13.907], [8.604, 7.871, 17.18], [5.154, 7.964, 18.667], [1.239, 1.004, 17.246], [3.624, 0.256, 15.825], [8.486, 4.575, 13.518], [1.65, 3.985, 14.117], [3.262, 1.549, 14.49], [3.828, 9.592, 18.435], [4.195, 5.586, 15.55], [5.375, 4.146, 15.456], [10.45, 4.666, 16.07]]}, "structure_after_r2SCAN": {"cell_angstrom": [10.5, 10.5, 28.0], "elements": "Si Si O O O O Si Si O Si Si Si O O Si O O O O O Si Si Si O Si Si O O Si Si O Si O O O O O Si Si O O O O O O O O O O O Si O Si O O O Si O O O Si O O O O O O O O Si Si O O O O O Hf Hf Hf O O O Hf O O O O O Hf O Hf O Hf O O O O Hf O O Hf O Hf Hf Hf O O Hf Hf O Hf O O O O O Hf O O O O O Hf Hf Hf O Hf O Hf O O O O O O Hf O O O O O Hf O Hf Ti O O O O O O Be Be O Ti O O O Be Ti O O Ti Be", "tags": "11101110100010000010101010011111000100001110011001001010010111100110010111211111121212222121212112221222111211222212111221212112221111222222112111111111111111111111", "positions_angstrom": [[1.397, 0.541, 11.916], [8.147, 1.02, 9.138], [1.711, 5.66, 9.339], [2.651, 1.291, 7.112], [1.459, 3.276, 10.328], [8.433, 9.117, 12.089], [4.419, 8.376, 12.332], [8.625, 1.405, 6.003], [7.926, 6.596, 12.198], [2.862, 2.906, 7.043], [1.826, 6.92, 8.396], [10.411, 3.842, 5.953], [3.937, 6.827, 12.678], [6.499, 3.457, 7.276], [7.624, 4.631, 7.32], [4.256, 3.054, 6.122], [7.015, 5.874, 6.497], [8.949, 10.359, 5.58], [5.957, 8.297, 11.951], [7.37, 8.236, 5.455], [9.265, 10.5, 11.948], [3.783, 0.12, 7.15], [2.497, 4.333, 9.739], [3.461, 9.398, 6.119], [7.467, 8.002, 11.552], [7.291, 8.768, 8.661], [8.755, 1.414, 7.646], [7.664, 2.201, 15.301], [7.794, 0.759, 14.588], [7.941, 3.903, 10.154], [8.522, 0.888, 13.12], [2.811, 5.71, 12.136], [2.096, 7.242, 5.25], [6.136, 8.044, 7.771], [7.091, 1.838, 5.517], [9.92, 7.549, 14.071], [9.135, 4.276, 6.866], [0.604, 6.722, 5.737], [6.324, 7.329, 6.307], [3.176, 3.6, 8.502], [2.601, 1.014, 12.873], [0.281, 9.922, 12.335], [7.527, 2.404, 9.705], [7.843, 4.937, 8.884], [9.776, 2.42, 5.371], [7.555, 7.889, 9.956], [1.716, 8.324, 9.219], [1.421, 3.504, 6.536], [3.222, 7.095, 7.573], [9.464, 3.894, 10.769], [3.409, 7.758, 6.094], [8.639, 8.682, 7.702], [7.299, 5.156, 12.741], [4.869, 7.239, 5.586], [3.599, 8.798, 11.022], [10.0, 7.893, 5.472], [8.78, 8.806, 6.053], [1.965, 0.189, 10.434], [7.026, 10.352, 8.909], [6.971, 4.337, 11.372], [0.286, 3.232, 11.425], [3.09, 4.76, 13.423], [0.206, 1.673, 11.772], [5.224, 0.85, 6.926], [3.758, 9.966, 8.611], [0.708, 3.928, 12.799], [3.486, 4.913, 10.882], [0.204, 5.249, 5.116], [0.657, 6.54, 7.354], [2.761, 9.444, 9.79], [5.748, 2.313, 6.404], [9.073, 0.43, 10.345], [9.174, 6.394, 19.224], [6.318, 2.78, 19.154], [8.146, 2.806, 22.811], [6.342, 0.946, 17.243], [4.404, 4.066, 18.787], [10.512, 4.638, 18.654], [2.316, 9.826, 17.041], [8.709, 10.227, 15.558], [4.8, 2.788, 14.422], [2.896, 6.31, 22.804], [10.362, 7.928, 18.73], [10.587, 2.808, 22.754], [1.306, 9.788, 18.996], [8.148, 6.304, 22.806], [2.889, 9.809, 22.808], [10.541, 8.061, 20.797], [9.292, 8.057, 22.383], [4.255, 9.164, 13.701], [6.705, 9.805, 21.283], [0.815, 2.836, 19.258], [9.293, 1.054, 22.386], [2.902, 4.722, 17.674], [7.818, 4.552, 20.994], [3.572, 8.338, 16.13], [1.177, 9.873, 15.337], [4.039, 1.056, 22.384], [5.291, 1.055, 20.799], [7.821, 1.053, 20.997], [10.573, 1.023, 18.71], [5.292, 8.055, 20.797], [4.039, 8.058, 22.38], [4.042, 4.557, 22.385], [8.04, 6.108, 17.577], [9.324, 9.753, 18.88], [6.107, 8.686, 16.876], [1.456, 6.31, 21.277], [2.806, 6.554, 16.964], [3.648, 2.359, 18.982], [6.706, 6.304, 21.282], [7.82, 8.057, 20.995], [5.291, 4.556, 20.8], [10.543, 1.056, 20.798], [0.934, 5.284, 14.804], [10.588, 6.309, 22.751], [10.266, 5.846, 13.239], [3.957, 7.011, 18.447], [5.252, 3.508, 17.03], [2.569, 8.061, 20.989], [2.571, 1.06, 20.992], [6.506, 9.77, 19.198], [6.705, 2.802, 21.284], [7.816, 9.995, 17.568], [1.453, 9.81, 21.278], [10.013, 5.885, 16.895], [5.061, 0.962, 18.768], [10.584, 9.81, 22.753], [1.456, 2.809, 21.28], [2.894, 2.809, 22.809], [7.146, 4.837, 16.182], [6.511, 6.665, 18.858], [8.537, 4.179, 18.264], [0.341, 3.578, 16.809], [5.33, 9.805, 22.751], [9.293, 4.554, 22.381], [5.336, 2.805, 22.757], [5.338, 6.309, 22.757], [8.141, 9.806, 22.816], [2.57, 4.559, 20.994], [1.25, 6.319, 19.098], [7.408, 2.808, 17.266], [10.542, 4.555, 20.795], [10.164, 8.735, 15.532], [4.966, 9.499, 15.399], [6.378, 10.429, 14.589], [2.08, 2.787, 15.024], [1.355, 6.35, 12.024], [1.137, 8.002, 17.029], [8.813, 1.419, 17.803], [5.93, 5.262, 13.618], [1.322, 2.511, 16.392], [4.357, 5.729, 13.869], [8.807, 8.093, 17.111], [5.34, 8.174, 18.604], [1.428, 1.191, 17.187], [3.804, 0.44, 15.794], [8.613, 4.69, 13.534], [1.773, 4.093, 14.078], [3.412, 1.692, 14.433], [4.022, 9.797, 18.366], [4.286, 5.701, 15.487], [5.518, 4.296, 15.413], [10.638, 4.838, 16.021]]}, "run_times": ["melt and quench of 2 cells with the learned potential PET-MAD, 64 runs (164 atoms): 2,217 to 6,527 s each on 4 vCPUs (AMD EPYC, Intel Xeon).", "r²SCAN relaxation, 128 runs (164 atoms): 104 to 839 s each on 16 vCPUs (AMD EPYC, Intel Xeon).", "HSE06 single point, 4 runs (164 atoms): 380 to 562 s each on 16 vCPUs (AMD EPYC)."]}